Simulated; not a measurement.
{"formula": "ScZn2Si2", "space_group": "C2/m", "property": "relaxed structure and formation energy", "method": {"name": "r²SCAN", "program": "dft", "known_error": "On alloys and other crystals with few anions or none in our tests, it missed measured formation enthalpies by 0.05 eV per atom and volumes by 1.5% on average. Its competing phases and elements may have used any of our builds. Put on one zero, their energies agreed within 0.13 meV per atom in nine of ten, but about one magnetic run in fifty ended in another state."}, "notes": ["A learned potential took the relaxation's first steps, and DFT finished it. No distortion of lower symmetry was looked for, except any that an order of spins or orbitals brings, so the crystal may be unstable against one.", "The hull is built from a list of measured and predicted phases of these elements, in the same method. Most of those were relaxed by a learned potential and then loosely by DFT, which in a few left the potential's cell as it was.", "In our tests the cohesive energies of 22 transition metals missed by 0.4 eV per atom on average, and a compound carries its elements' errors in proportion.", "The states at the Fermi level are averaged over about 0.1 eV.", "The formation energy is relative to hcp Sc (ferromagnetic in r²SCAN, unlike the real metal; the moments lower that metal by about 40 meV per Sc atom), hcp Zn and diamond Si.", "Our list of phases has no other structure of this formula, so none was compared."], "values": {"formation_energy_eV_per_atom": -0.265, "energy_above_hull_meV_per_atom": 102, "cohesive_energy_eV_per_atom": 3.53, "band_gap_eV": 0.0, "states_at_fermi_level_per_eV_per_atom": 0.24, "unenhanced_sommerfeld_coefficient_mJ_per_K2_per_mol_of_atoms": 0.55, "density_g_per_cm3": 4.58, "volume_Å3_per_atom": 16.82, "magnetic_order": "none", "dimensions_of_bonding": 3, "is_polar": false, "nearest_neighbours_Å": {"Si–Si": 2.42, "Zn–Si": 2.45, "Sc–Si": 2.81}, "neighbours": {"Sc": "6 Si (2 at 2.81 and 4 at 2.85 Å) and 4 Zn at 3.06 Å", "Zn": "4 Si (2 at 2.45 and 2 at 2.62 Å), 4 Zn (1 at 2.52, 1 at 2.64 and 2 at 3.08 Å) and 2 Sc at 3.06 Å", "Si": "1 Si at 2.42 Å, 4 Zn (2 at 2.45 and 2 at 2.62 Å) and 3 Sc (1 at 2.81 and 2 at 2.85 Å)"}, "lowest_mixture_of_other_formulas": [{"formula": "Sc3Zn4Si2", "space_group": "P-62m", "share_of_atoms": 0.562, "formation_energy_eV_per_atom": -0.606, "structure_is_by_analogy": true}, {"formula": "Si", "share_of_atoms": 0.275}, {"formula": "ScZn12", "space_group": "I4/mmm", "share_of_atoms": 0.163, "formation_energy_eV_per_atom": -0.163, "structure_is_from": "the Materials Project"}], "energy_above_that_mixture_meV_per_atom": 102}, "structure": {"cell": {"a": 6.158, "b": 5.162, "c": 5.574, "beta": 108.33}, "sites": [["Sc", "2a", 0, 0, 0], ["Zn", "4h", 0, 0.2439, 0.5], ["Si", "4i", 0.3601, 0, 0.7916]], "relaxed_in": "r²SCAN", "before_relaxation": {"source": "a calculated one from the Alexandria database", "space_group": "C2/m", "cell": {"a": 6.208, "b": 5.175, "c": 5.603, "beta": 107.65}, "sites": [["Sc", "2a", 0, 0, 0], ["Zn", "4h", 0, 0.2444, 0.5], ["Si", "4i", 0.3579, 0, 0.7953]]}}, "notes_on_the_results": {"notes": ["No lower state came from starting with parallel spins."]}, "run_times": {"relaxation_and_ground_state": ["The learned potential PET-MAD, first guess at the structure, which DFT may not use (5 atoms): 14 s on 4 vCPUs (AMD EPYC).", "r²SCAN single point, 5 runs (5 atoms): from 7 s (128 k-points, spin-polarised) to 16 s (1,008 k-points) on 4 vCPUs (AMD EPYC), summing to 56 s.", "r²SCAN relaxation, 2 runs (5 atoms): 9 s (486 k-points, 4 steps) and 15 s (1,008 k-points, 6 steps) on 16 vCPUs (AMD EPYC).", "r²SCAN single point with band energies (5 atoms, 576 k-points, bands at 690 k-points): 7 s on 16 vCPUs (AMD EPYC).", "Together these used 13 vCPU-minutes."]}}